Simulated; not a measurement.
{"material": "amorphous B₅₁Mg₂₆Si₁₃Ca₁₀ oxide", "nominal_atomic_percent": {"B": 21.38, "Ca": 4.19, "Mg": 10.9, "O": 58.07, "Si": 5.45}, "how_its_cells_were_made": "The learned potential PET-MAD-S 1.6 cooled 6 melts of about 101 atoms (starting temperature 2400 to 3200 K) at 67 to 89 K/ps, with its pressure corrected to DFT's, to 45% of their starting temperature, and then to 300 K in a few ps. VASP, in r²SCAN+rVV10 without spin, then relaxed each glass's atoms and volume at 0 K. Springs kept the hot anions from pairing. So fast a quench leaves more disorder than a real glass has, and the composition may really crystallise or unmix.", "cell": "Number 5 of 6. One cell's values scatter about the glass's.", "atoms_in_the_cell": {"B": 22, "Ca": 4, "Mg": 11, "O": 58, "Si": 5}, "structure": {"method": "A learned potential's quench, last relaxed in r²SCAN+rVV10 by our DFT code.", "cubic_cell_side_angstrom": 10.515, "positions_angstrom": {"B": [[0.19, 1.07, 6.21], [1.44, 0.19, 8.14], [5.58, 5.47, 8.65], [0.35, 8.56, 0.7], [1.34, 1.97, 1.29], [5.55, 3.65, 10.41], [10.22, 3.93, 0.79], [1.96, 7.36, 4.9], [3.44, 8.94, 2.33], [0.93, 9.21, 6.26], [3.72, 2.71, 1.48], [10.11, 0.42, 0.53], [5.69, 0.38, 10.33], [7.52, 7.49, 10.45], [3.54, 10.2, 9.18], [8.47, 8.85, 3.62], [1.68, 7.29, 1.43], [1.35, 5.15, 7.44], [6.2, 9.06, 5.86], [7.63, 3.0, 3.74], [7.39, 9.75, 9.17], [9.88, 4.0, 8.76]], "Ca": [[3.72, 7.42, 6.91], [3.43, 10.4, 5.09], [4.65, 7.99, 10.3], [10.42, 7.4, 8.55]], "Mg": [[0.71, 9.83, 3.34], [8.29, 0.88, 4.67], [6.08, 7.55, 2.58], [0.32, 5.33, 3.23], [9.18, 1.25, 8.35], [8.58, 9.43, 6.58], [9.3, 3.7, 5.98], [6.02, 0.0, 2.75], [8.04, 5.23, 0.65], [3.18, 5.43, 3.2], [7.71, 2.02, 0.99]], "O": [[7.81, 1.9, 2.92], [0.35, 4.9, 8.41], [8.65, 7.61, 4.26], [0.57, 8.33, 2.02], [6.81, 5.59, 8.0], [10.22, 8.4, 6.21], [9.77, 5.29, 4.95], [5.05, 3.87, 4.89], [10.19, 9.61, 0.15], [2.96, 7.97, 1.43], [2.06, 8.52, 5.69], [1.72, 4.18, 3.99], [7.9, 2.81, 5.05], [1.71, 6.04, 1.96], [9.33, 0.77, 6.35], [6.83, 8.11, 6.79], [3.02, 2.27, 5.1], [0.53, 0.84, 1.52], [5.19, 5.94, 3.19], [6.53, 0.32, 9.19], [7.05, 10.05, 5.5], [1.67, 6.42, 7.34], [9.52, 4.04, 10.1], [5.26, 4.29, 9.25], [8.86, 6.57, 6.77], [9.34, 9.89, 3.79], [0.73, 1.24, 7.63], [6.62, 5.87, 5.41], [5.03, 1.22, 3.94], [2.66, 1.82, 1.48], [1.05, 7.59, 0.02], [1.18, 9.44, 7.7], [8.53, 9.79, 8.48], [9.22, 3.21, 7.9], [1.87, 4.1, 6.7], [3.85, 9.14, 8.45], [2.39, 0.45, 9.09], [7.13, 4.21, 3.29], [0.37, 2.37, 5.47], [3.05, 6.66, 4.7], [4.73, 6.49, 8.68], [4.95, 8.86, 5.52], [6.68, 6.82, 0.82], [4.46, 2.94, 0.4], [9.25, 1.26, 10.45], [6.79, 3.66, 0.44], [4.37, 0.03, 10.26], [6.95, 8.68, 9.95], [4.81, 9.02, 2.26], [7.34, 9.0, 2.88], [3.98, 3.35, 2.69], [0.7, 7.09, 4.38], [6.25, 0.75, 0.97], [9.63, 4.56, 1.81], [0.84, 3.15, 0.86], [8.67, 6.92, 10.09], [0.95, 10.52, 5.52], [2.66, 9.67, 3.14]], "Si": [[7.24, 6.52, 6.75], [1.73, 3.3, 5.3], [4.33, 2.62, 4.15], [6.01, 5.0, 4.19], [9.77, 6.92, 5.29]]}}, "density": {"method": "The volume that VASP's r²SCAN+rVV10 gave after the learned potential's quench.", "known_error": "It was 4% from the measured density (root mean square) in 45 oxide glasses and dense films.", "g_per_cm3": 2.48}, "thermal_conductivity": {"method": "Calculated by the harmonic theory of Allen and Feldman, in r²SCAN+rVV10 without spin, by our plane-wave PAW DFT code. That relaxed the cell's atoms again at its volume, to 0.003 eV/Å, and found its force constants by perturbation theory, at 500 eV and Γ. They were interpolated to 4×4×4 wavevectors, with the long-ranged forces of the Born charges. A mode's diffusivity sums its couplings to the others by the heat flux, and we gave that sum's delta function a Gaussian's standard deviation of 1.6 meV, which is four spacings of the lower half of the modes. The modes have Bose–Einstein statistics, and the structure is frozen at every temperature. Anharmonicity, the long free paths of sound waves, any electrons' heat and a film's interfaces are left out.", "known_error": "It usually reads low, and it failed its check on films. For about 55 bulk oxide glasses at room temperature, it gave a median 0.8 of the measured value, and 0.65 to 1.1 for eight in ten. About a quarter of those were measured as diffusivities, which we multiplied by our own heat capacities. For 19 oxide and nitride films the median was 0.8 too, but that range was 0.5 to 1.6, and it predicted the changes between one laboratory's films no better than assuming none. In–Zn and In–Ga–Zn oxides read 0.45 to 0.75, and no oxide of Hf or Zr could be checked. Other temperatures are nearly unchecked, and the cold values can be much lower still, as Si₃N₄'s was at 100 K.", "at_300_k_w_per_m_k": 0.829, "along_x_y_and_z_at_300_k_w_per_m_k": [0.904, 0.89, 0.693], "by_temperature_w_per_m_k": {"100 K": 0.414, "150 K": 0.58, "200 K": 0.692, "250 K": 0.771, "300 K": 0.829, "400 K": 0.909, "500 K": 0.962, "600 K": 0.998}}, "dielectric_response": {"method": "Perturbation theory in r²SCAN+rVV10 by our DFT code, on a shifted 2×2×2 mesh, with the ions' part from the harmonic modes at Γ. One soft mode can dominate that part in a cell.", "known_error": "These weren't themselves checked against measurements. In 356 oxide cells both constants were a median 2% above those of a method in VASP, whose static constant erred by about 25% against measured oxides. That one was 1.6 to 1.8 times too high for five of nine films with much La or Zr, and only 0.4 to 0.6 of the four highest measured constants, those of Nb₂O₅, SrTa₂O₆, LaLuO₃ and a bismuth borate.", "electronic_dielectric_constant": 2.47, "static_dielectric_constant": 5.85, "mean_born_charges_e": {"B": 2.15, "Ca": 2.34, "Mg": 2.03, "O": -1.64, "Si": 3.21}}, "run_times": ["r²SCAN+rVV10 relaxation, perturbation theory with a field and Allen–Feldman sums in our DFT code (100 atoms): 382 s on 16 vCPUs (AMD EPYC)."]}